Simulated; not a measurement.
{"formula": "SmIrIn2", "space_group": "Cmcm", "property": "Bader charges", "method": {"name": "r²SCAN, with Bader's analysis of the density", "program": "our DFT code", "known_error": "In our tests on ten compounds of lanthanides with 4f in the core, our DFT code's charge on the lanthanide was 0.03 to 0.08 e higher than VASP's, and no other element's differed by more."}, "notes": ["A Bader charge is not an oxidation state: in a salt it's usually smaller, and in an alloy it also counts how the atoms share the space.", "Our own script averages the atoms' charges, and gives any maximum of the density on a bond between two like atoms of a non-metal or metalloid to those atoms.", "Electrons between the atoms, as in an electride, count as an atom's unless the density has a maximum there.", "The values leave out spin–orbit coupling.", "The remaining notes are on the crystal's structure and ground state.", "Sm is calculated as trivalent, with its 4f electrons held in the core, so their moment and levels are left out. Its PAW file is pslibrary's, regenerated with an added f projector that was set by agreement with VASP.", "The ground state's values with spin–orbit coupling are our DFT code's without it, plus the changes that VASP finds in r²SCAN, since our DFT code can't add it with our PAW files that hold 4f electrons in the core."], "values": {"mean_charges_e": {"Sm": 1.53, "Ir": -1.66, "In": 0.07}, "mean_basin_volumes_Å3": {"Sm": 19.6, "Ir": 25.9, "In": 22.0}}, "structure": {"cell": {"a": 4.361, "b": 10.303, "c": 7.958}, "sites": [["Sm", "4c", 0, 0.0701, 0.25], ["Ir", "4c", 0, 0.7806, 0.25], ["In", "8f", 0, 0.3552, 0.0513]], "relaxed_in": "r²SCAN", "starting_structure": "a calculated one from the Materials Project"}, "ground_state": {"method": "r²SCAN", "program": "our DFT code", "energy_above_hull_meV_per_atom": 0, "magnetic_order_without_4f_moments": "none"}, "run_times": {"this_property": ["Our DFT code, r²SCAN single point with Bader charges (8 atoms, 540 k-points): 38 s on 4 vCPUs (AMD EPYC)."]}}